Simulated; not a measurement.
{"material": "amorphous SiO₂/largely crystalline HfO₂ with an oxide layer of 50% Al and 50% W", "family": "dipole layers between amorphous silica and largely crystalline hafnia", "design": {"dopant": "Al", "codopant": "W", "share": 50}, "added_cations_1e14_per_cm2": {"Al": 3.63, "W": 3.63}, "method": "Learned potentials made this structure. NEP89 quenched the two films, and PET-MAD relaxed them, and then, with every mass set to 25 u, melted the middle of the stack at 5000 K, held it at 3200 K for 4.5 ps, cooled it to 1400 K in 9 ps and then to 100 K, and relaxed it. r²SCAN at 500 eV (PAW, Γ point, dipole correction) then relaxed it for up to 12 steps, towards 0.12 eV/Å. Atoms tagged 0 stayed where the potentials put them, and those tagged 2 moved as one body. The undoped stacks' and crystalline oxides' values were calculated beforehand in the DFT code, with the same PAW files. A threshold shift is the vacuum step of a blank, which is the same stack with a layer of HfO₂, less this stack's.", "check_against_measurements": "This method missed its check: for six elements, differences between mean shifts were 0.32 V off, where 0.25 was allowed and predicting no change gives 0.44. That supports a large change's direction, and not its size. The other quantities are unchecked. Measured with Al alone, in other stacks: +40 mV for each 10¹⁴/cm² (Suarez-Segovia et al., IEEE Electron Device Letters), and +0.12 V for 0.56 nm of its oxide (Zheng et al., IEEE Transactions on Electron Devices, 2022). No measured shift was compared for W.", "limits": "There is no silicon channel, gate metal or fixed charge, and the layer was put at the interface by hand. The potentials have no explicit long-range electrostatics. PET-MAD's energies favour large dipoles more than r²SCAN's do, so it probably exaggerates differences between layers. The slab's free faces can set its gap. The melt's height is fixed by an assumed volume for each oxide, which the added thickness mostly repeats.", "note": "This is one small glass. Its step scatters from glass to glass by 0.6 to 1.2 V, depending on the layer, so only the mean of many is a prediction. A state's shares are as the DFT code divides it among the atoms, and another division would give other shares.", "zero_of_the_shifts": "The blank only adds HfO₂ to HfO₂, which should shift nothing, yet its vacuum step lies 0.26 ± 0.05 V from that of the stack with no layer, for an unknown cause. So the zero of these shifts is unsure by about that much, and those from the blank were mostly more negative than the measured ones.", "threshold_shift_of_all_cells_V": {"mean": 0.095, "standard_error": 0.073, "cells": 124, "mean_from_the_stack_with_no_layer": 0.362}, "r2SCAN": {"vacuum_step_hafnia_less_silica_eV": -0.55, "slab_gap_eV": 2.011, "highest_filled_state_shares": {"O": 0.96, "Si": 0.0, "Hf": 0.04, "W": 0.0, "Al": 0.0}, "lowest_empty_state_shares": {"O": 0.38, "Si": 0.01, "Hf": 0.04, "W": 0.56, "Al": 0.0}, "threshold_shift_V": -1.125, "largest_force_left_eV_per_angstrom": 0.087, "dopants": {"Al": {"effective_coordination_number": 3.96, "oxygen_bond_angstrom": 1.776, "share_of_its_oxygens_on_Si": 0.27, "share_of_its_oxygens_on_Hf": 0.53}, "W": {"effective_coordination_number": 4.26, "oxygen_bond_angstrom": 1.816, "share_of_its_oxygens_on_Si": 0.16, "share_of_its_oxygens_on_Hf": 0.63}}, "Si_O_Si_bridges": 42, "oxygens_on_one_Si": 12, "O_O_bonds": 0}, "structure_from_the_learned_potentials": {"cell_angstrom": [10.5, 10.5, 30.0], "elements": "O O O Si O O O Si Si Si O O O O Si O O O O O O O O O O Si Si O O O Si Si O Si O O Si O O O Si Si Si O Si O O Si O O O O O O O O Si O Si O O Si Si O Si O Si Si O Si O O O Hf O O Hf O O Hf O O O Hf O O Hf Hf Hf O O Hf Hf O O O Hf Hf O O O O O O O Hf O Hf Hf Hf O O O O O O O Hf O O Hf O O Hf O Hf O O O Hf Hf O Hf O O O O O O O O Hf Hf O O O O W Al O O W W O O O W O O Al Al O O O O Al O O O O", "tags": "10011101101011011000001010011010111000100000101001110010001011000011011122122111111212222111221121222212211112121222111122112111111121211222212111111111111111111111111111", "positions_angstrom": [[8.764, 10.248, 11.934], [8.244, 7.063, 5.294], [1.873, 1.411, 7.113], [6.97, 2.655, 11.03], [3.419, 5.377, 12.722], [2.294, 6.23, 10.323], [1.326, 9.439, 7.382], [7.543, 5.638, 11.283], [9.671, 2.703, 9.654], [7.905, 9.722, 8.589], [6.406, 4.591, 14.99], [9.821, 8.393, 6.572], [8.949, 6.257, 11.714], [6.578, 1.25, 11.798], [4.308, 3.884, 6.502], [0.855, 9.783, 11.782], [5.675, 3.147, 10.184], [9.495, 9.501, 8.919], [7.973, 9.884, 5.378], [5.726, 4.216, 5.779], [7.394, 2.097, 5.646], [3.8, 10.243, 7.607], [10.387, 0.417, 13.908], [7.485, 3.846, 7.695], [7.399, 5.712, 9.632], [7.238, 3.66, 6.082], [0.405, 1.994, 6.862], [0.413, 2.268, 10.566], [7.385, 4.061, 11.737], [1.698, 5.361, 7.849], [6.056, 7.654, 13.094], [2.68, 9.256, 8.23], [3.012, 3.716, 10.373], [2.254, 10.371, 11.272], [8.246, 2.138, 10.147], [7.784, 0.582, 7.708], [1.443, 4.853, 6.318], [3.001, 4.612, 5.808], [3.324, 4.697, 18.429], [8.394, 4.509, 5.304], [8.338, 4.94, 8.553], [3.43, 1.327, 7.503], [1.965, 6.646, 8.788], [0.536, 7.417, 8.845], [7.205, 10.236, 11.558], [4.382, 4.26, 8.106], [9.509, 4.292, 9.482], [0.031, 8.687, 7.975], [7.431, 8.528, 7.551], [2.505, 9.782, 9.789], [4.431, 7.761, 13.493], [6.421, 9.148, 12.504], [0.649, 3.451, 6.226], [0.347, 5.81, 5.515], [7.071, 9.804, 9.974], [4.195, 2.248, 6.415], [9.213, 5.822, 5.83], [9.158, 5.789, 7.457], [5.464, 3.634, 15.885], [9.852, 1.128, 5.982], [3.227, 8.2, 17.559], [1.807, 2.856, 11.11], [8.248, 0.815, 6.154], [3.086, 7.684, 8.169], [8.273, 8.459, 6.135], [10.147, 2.132, 8.258], [2.111, 5.514, 11.767], [4.287, 3.333, 9.434], [3.798, 1.894, 8.975], [10.058, 9.807, 12.796], [3.451, 9.828, 12.305], [6.345, 6.531, 11.966], [9.268, 1.129, 22.43], [5.345, 9.966, 23.131], [1.519, 7.454, 20.758], [4.071, 2.823, 24.329], [5.544, 6.286, 22.819], [6.02, 5.81, 19.917], [9.536, 8.08, 22.01], [2.119, 2.938, 18.633], [10.006, 1.732, 19.087], [9.566, 2.272, 16.239], [7.729, 10.02, 15.98], [2.964, 7.848, 24.075], [2.139, 1.998, 20.318], [1.176, 4.499, 22.636], [5.438, 2.753, 22.788], [7.898, 1.086, 23.967], [0.507, 6.495, 22.618], [6.125, 7.441, 17.383], [5.251, 2.598, 20.676], [4.0, 1.049, 20.259], [2.724, 4.502, 23.938], [3.525, 9.803, 24.524], [8.974, 3.906, 22.086], [7.641, 8.395, 19.993], [0.106, 2.697, 22.895], [9.02, 3.084, 18.099], [6.143, 8.234, 23.62], [6.993, 6.074, 24.316], [3.93, 4.406, 22.293], [6.458, 4.472, 22.412], [8.856, 6.2, 18.687], [8.858, 9.607, 23.929], [1.27, 8.444, 23.166], [7.192, 6.17, 16.079], [0.352, 4.166, 18.144], [0.78, 1.221, 15.447], [8.06, 5.219, 20.671], [8.119, 7.708, 23.49], [5.621, 9.941, 17.892], [9.267, 2.756, 24.448], [2.693, 0.593, 14.659], [1.593, 2.832, 24.501], [1.694, 6.257, 24.38], [1.248, 0.84, 22.96], [2.36, 9.877, 19.426], [0.377, 0.078, 18.557], [7.459, 1.507, 17.856], [7.364, 6.754, 21.871], [10.355, 9.936, 22.367], [3.998, 7.876, 22.417], [3.984, 7.382, 19.832], [10.345, 6.007, 17.286], [6.282, 0.143, 24.706], [2.872, 6.468, 14.251], [5.114, 9.832, 20.526], [0.164, 10.051, 16.449], [1.579, 1.482, 17.382], [5.86, 8.255, 19.418], [5.342, 4.068, 19.249], [10.468, 9.756, 20.392], [8.03, 4.4, 23.814], [0.822, 7.436, 18.36], [6.561, 1.025, 22.402], [9.901, 5.982, 20.871], [8.772, 4.654, 16.481], [6.792, 2.838, 24.297], [9.423, 6.132, 23.826], [3.948, 1.027, 22.453], [4.149, 6.114, 24.338], [9.558, 7.864, 19.894], [2.823, 1.222, 24.099], [9.315, 9.254, 18.265], [4.806, 9.477, 15.425], [1.704, 5.762, 16.005], [9.045, 7.312, 16.228], [9.548, 3.704, 14.817], [4.65, 8.04, 16.581], [5.751, 1.952, 15.811], [2.487, 1.46, 11.569], [2.432, 8.054, 19.308], [6.5, 0.543, 16.788], [3.866, 3.851, 15.77], [9.814, 8.373, 13.473], [9.684, 5.438, 14.222], [3.471, 9.59, 14.132], [5.955, 4.224, 17.346], [7.583, 3.699, 19.387], [9.197, 9.055, 16.526], [3.249, 5.206, 16.737], [1.262, 6.548, 12.776], [2.213, 8.45, 14.588], [6.809, 7.301, 14.501], [4.05, 2.172, 18.555], [9.972, 6.71, 13.011], [0.731, 3.105, 14.538], [8.532, 2.868, 13.759], [4.202, 6.471, 15.846], [1.261, 4.134, 11.946]]}, "structure_after_r2SCAN": {"cell_angstrom": [10.5, 10.5, 30.0], "elements": "O O O Si O O O Si Si Si O O O O Si O O O O O O O O O O Si Si O O O Si Si O Si O O Si O O O Si Si Si O Si O O Si O O O O O O O O Si O Si O O Si Si O Si O Si Si O Si O O O Hf O O Hf O O Hf O O O Hf O O Hf Hf Hf O O Hf Hf O O O Hf Hf O O O O O O O Hf O Hf Hf Hf O O O O O O O Hf O O Hf O O Hf O Hf O O O Hf Hf O Hf O O O O O O O O Hf Hf O O O O W Al O O W W O O O W O O Al Al O O O O Al O O O O", "tags": "10011101101011011000001010011010111000100000101001110010001011000011011122122111111212222111221121222212211112121222111122112111111121211222212111111111111111111111111111", "positions_angstrom": [[8.899, 10.393, 11.944], [8.244, 7.063, 5.294], [1.873, 1.411, 7.113], [7.018, 2.712, 11.033], [3.501, 5.44, 12.684], [2.303, 6.244, 10.319], [1.326, 9.439, 7.382], [7.65, 5.693, 11.271], [9.705, 2.725, 9.653], [7.905, 9.722, 8.589], [6.977, 4.651, 14.917], [9.821, 8.393, 6.572], [9.064, 6.319, 11.678], [6.661, 1.32, 11.829], [4.308, 3.884, 6.502], [0.963, 9.794, 11.769], [5.711, 3.158, 10.176], [9.495, 9.501, 8.919], [7.973, 9.884, 5.378], [5.726, 4.216, 5.779], [7.394, 2.097, 5.646], [3.8, 10.243, 7.607], [10.639, 0.539, 13.87], [7.485, 3.846, 7.695], [7.438, 5.746, 9.628], [7.238, 3.66, 6.082], [0.405, 1.994, 6.862], [0.454, 2.324, 10.564], [7.444, 4.12, 11.723], [1.698, 5.361, 7.849], [6.258, 7.738, 13.072], [2.68, 9.256, 8.23], [3.058, 3.734, 10.375], [2.352, 10.402, 11.262], [8.276, 2.174, 10.14], [7.784, 0.582, 7.708], [1.443, 4.853, 6.318], [3.001, 4.612, 5.808], [3.857, 4.854, 18.343], [8.394, 4.509, 5.304], [8.338, 4.94, 8.553], [3.43, 1.327, 7.503], [1.965, 6.646, 8.788], [0.536, 7.417, 8.845], [7.337, 10.334, 11.569], [4.382, 4.26, 8.106], [9.528, 4.31, 9.469], [0.031, 8.687, 7.975], [7.431, 8.528, 7.551], [2.528, 9.813, 9.77], [4.633, 7.831, 13.408], [6.586, 9.249, 12.526], [0.649, 3.451, 6.226], [0.347, 5.81, 5.515], [7.136, 9.857, 10.004], [4.195, 2.248, 6.415], [9.213, 5.822, 5.83], [9.158, 5.789, 7.457], [5.994, 3.757, 15.839], [9.852, 1.128, 5.982], [3.786, 8.203, 17.524], [1.848, 2.898, 11.118], [8.248, 0.815, 6.154], [3.086, 7.684, 8.169], [8.273, 8.459, 6.135], [10.147, 2.132, 8.258], [2.158, 5.57, 11.787], [4.315, 3.329, 9.434], [3.798, 1.894, 8.975], [10.197, 9.924, 12.798], [3.607, 9.868, 12.212], [6.477, 6.614, 11.938], [9.864, 1.393, 22.388], [5.94, 10.23, 23.089], [2.16, 7.604, 20.78], [4.666, 3.087, 24.287], [6.139, 6.55, 22.776], [6.596, 6.0, 19.863], [10.114, 8.354, 21.98], [2.689, 3.074, 18.506], [10.505, 1.807, 19.004], [9.865, 2.364, 16.169], [8.273, 10.167, 15.953], [3.56, 8.113, 24.033], [2.665, 2.148, 20.189], [1.772, 4.763, 22.594], [6.033, 3.017, 22.746], [8.494, 1.35, 23.925], [1.102, 6.759, 22.576], [6.611, 7.528, 17.24], [5.784, 2.843, 20.62], [4.568, 1.274, 20.208], [3.32, 4.766, 23.896], [4.12, 10.067, 24.482], [9.57, 4.147, 22.047], [8.117, 8.655, 19.906], [0.701, 2.961, 22.853], [9.509, 3.177, 18.086], [6.739, 8.498, 23.578], [7.588, 6.338, 24.274], [4.526, 4.67, 22.251], [7.054, 4.736, 22.37], [9.349, 6.39, 18.707], [9.454, 9.871, 23.887], [1.865, 8.708, 23.124], [7.725, 6.295, 15.969], [0.83, 4.269, 18.138], [1.13, 1.371, 15.354], [8.626, 5.429, 20.637], [8.715, 7.972, 23.448], [6.086, 10.058, 17.735], [9.862, 3.02, 24.406], [2.999, 0.712, 14.554], [2.189, 3.096, 24.459], [2.29, 6.521, 24.338], [1.844, 1.104, 22.918], [2.903, 9.986, 19.3], [0.949, 0.205, 18.481], [7.933, 1.584, 17.962], [7.972, 7.001, 21.813], [10.951, 10.2, 22.325], [4.593, 8.14, 22.375], [4.58, 7.564, 19.838], [10.82, 6.116, 17.358], [6.877, 0.407, 24.664], [3.09, 6.588, 14.217], [5.658, 10.07, 20.384], [0.676, 10.188, 16.356], [2.037, 1.673, 17.237], [6.354, 8.472, 19.279], [5.914, 4.293, 19.203], [11.044, 9.948, 20.341], [8.626, 4.664, 23.772], [1.367, 7.521, 18.374], [7.157, 1.289, 22.36], [10.455, 6.249, 20.842], [9.244, 4.77, 16.526], [7.387, 3.102, 24.255], [10.018, 6.396, 23.784], [4.543, 1.291, 22.411], [4.745, 6.378, 24.296], [10.023, 8.111, 19.889], [3.419, 1.486, 24.057], [9.894, 9.379, 18.199], [5.096, 9.522, 15.293], [2.137, 5.808, 15.962], [9.547, 7.43, 16.207], [9.787, 3.8, 14.77], [5.123, 8.082, 16.428], [6.326, 2.09, 15.774], [2.52, 1.498, 11.577], [2.996, 8.16, 19.28], [7.055, 0.699, 16.769], [4.394, 3.927, 15.745], [9.911, 8.49, 13.471], [9.701, 5.565, 14.201], [3.739, 9.676, 14.054], [6.485, 4.41, 17.272], [8.121, 3.886, 19.356], [9.726, 9.17, 16.466], [3.743, 5.314, 16.643], [1.347, 6.618, 12.799], [2.459, 8.572, 14.552], [7.085, 7.406, 14.433], [4.602, 2.288, 18.46], [10.061, 6.826, 12.994], [0.996, 3.309, 14.492], [8.871, 2.894, 13.668], [4.584, 6.56, 15.674], [1.315, 4.185, 11.951]]}, "run_times": ["melt and quench of 2 cells with the learned potential PET-MAD, 64 runs (170 atoms): 2,884 to 5,459 s each on 4 vCPUs (AMD EPYC).", "r²SCAN relaxation, 127 runs (170 atoms): 126 to 1,342 s each on 16 vCPUs (AMD EPYC, Intel Xeon).", "HSE06 single point, 4 runs (170 atoms): 478 to 1,537 s each on 16 vCPUs (AMD EPYC, Intel Xeon)."]}